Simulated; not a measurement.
{"formula": "Ga3AlN4", "space_group": "Pm", "property": "Seebeck coefficient against doping and temperature", "of": {"carriers": "holes"}, "method": {"name": "Boltzmann equation at a constant relaxation time, on HSE06's bands with spin–orbit coupling, as our own script fitted them to its levels and r²SCAN's", "program": "The DFT code and BoltzTraP2 26.3.1"}, "notes": ["BoltzTraP2 interpolated the bands from 255 k-points that symmetry leaves distinct, and misses further points near the edges by about 1 meV.", "Each mass is that of one parabolic band with as many holes and the same conductivity or Seebeck coefficient.", "The values without an axis are for grains of all orientations side by side. In so low a symmetry the axes are the conductivity's principal ones, which are found anew at each doping and temperature.", "While one sign of carrier conducts, the coefficient depends on how the relaxation time changes with energy, and not on its length. The second set of values has scattering in proportion to the density of states, which in doped crystals missed measurements by more, nearly always falling short, and sometimes had the wrong sign.", "Doping only moves the Fermi level in the static crystal's bands, which is crude at 10²¹ per cm³. Phonon drag and polarons are left out, and whether the crystal can be so doped or so heated isn't calculated.", "The remaining notes are on the crystal's structure and ground state.", "The gap in r²SCAN is typically 20 to 30% too narrow, by our tests."], "caution": "Some of these results are doubtful; see the notes after them.", "values": {"net_doping_per_cm3": [1e+18, 1e+19, 1e+20, 1e+21], "seebeck_coefficient_microvolt_per_K": {"300 K": [586, 391, 214, 86], "600 K": [710, 513, 319, 148], "900 K": [771, 573, 376, 191]}, "seebeck_coefficient_with_scattering_by_density_of_states_microvolt_per_K": {"300 K": [486, 292, 131, 57], "600 K": [624, 427, 240, 103], "900 K": [699, 501, 308, 142]}, "seebeck_coefficient_by_axis_microvolt_per_K": {"best conducting": {"300 K": [556, 362, 192, 82], "600 K": [694, 496, 305, 144], "900 K": [763, 565, 370, 190]}, "second": {"300 K": [613, 416, 227, 86], "600 K": [717, 519, 323, 147], "900 K": [772, 574, 376, 189]}, "third": {"300 K": [616, 420, 236, 92], "600 K": [728, 530, 334, 153], "900 K": [780, 582, 385, 194]}}, "conductivity_over_relaxation_time_1e18_per_ohm_m_s": {"300 K": [0.019, 0.19, 1.8, 18], "600 K": [0.018, 0.18, 1.8, 18], "900 K": [0.018, 0.18, 1.8, 18]}, "conductivity_over_relaxation_time_by_axis_1e18_per_ohm_m_s": {"best conducting": {"300 K": [0.028, 0.28, 2.4, 19], "600 K": [0.022, 0.22, 2.1, 19], "900 K": [0.02, 0.2, 2.0, 19]}, "second": {"300 K": [0.016, 0.16, 1.7, 17], "600 K": [0.017, 0.17, 1.7, 17], "900 K": [0.017, 0.17, 1.7, 17]}, "third": {"300 K": [0.014, 0.14, 1.4, 16], "600 K": [0.015, 0.15, 1.6, 17], "900 K": [0.016, 0.16, 1.6, 17]}}, "fermi_level_below_the_valence_band_top_eV": {"300 K": [-0.1, -0.04, 0.02, 0.15], "600 K": [-0.28, -0.16, -0.03, 0.13], "900 K": [-0.48, -0.3, -0.12, 0.1]}, "conductivity_mass_in_electron_masses": {"300 K": [1.5, 1.5, 1.5, 1.6], "600 K": [1.6, 1.6, 1.6, 1.6], "900 K": [1.6, 1.6, 1.6, 1.6]}, "seebeck_mass_in_electron_masses": {"300 K": [2.1, 2.1, 2.3, 3.0], "600 K": [2.7, 2.7, 2.8, 3.0], "900 K": [2.9, 2.9, 2.9, 3.0]}, "highest_power_factor_over_relaxation_time_1e10_W_per_m_K2_s": {"300 K": 13, "600 K": 39, "900 K": 65}, "doping_at_that_power_factor_per_cm3": {"300 K": 9e+20, "600 K": 1e+21, "900 K": 1e+21}, "seebeck_coefficient_at_that_power_factor_microvolt_per_K": {"300 K": 94, "600 K": 148, "900 K": 191}, "with_a_coefficient_of_at_least_100_microvolt_per_K": {"highest_power_factor_over_relaxation_time_1e10_W_per_m_K2_s": {"300 K": 13}, "doping_at_that_power_factor_per_cm3": {"300 K": 7e+20}, "seebeck_coefficient_at_that_power_factor_microvolt_per_K": {"300 K": 101}}, "gap_of_these_bands_eV": 3.72}, "structure": {"cell": {"a": 5.139, "b": 3.163, "c": 5.477, "beta": 90.04}, "sites": [["Ga", "1a", 0, 0, 0], ["Ga", "1a", 0.4994, 0, 0.6653], ["Ga", "1b", 0.0001, 0.5, 0.4964], ["Al", "1b", 0.4987, 0.5, 0.1642], ["N", "1a", 0.3819, 0, 0.0055], ["N", "1a", 0.879, 0, 0.6653], ["N", "1b", 0.3798, 0.5, 0.4909], ["N", "1b", 0.8675, 0.5, 0.1642]], "relaxed_in": "r²SCAN", "starting_structure": "a calculated one from the Materials Project"}, "ground_state": {"method": "r²SCAN", "program": "dft", "energy_above_hull_meV_per_atom": 4, "magnetic_order": "none"}, "notes_on_the_results": {"notes": ["The bands are r²SCAN's, corrected by a fit to HSE06's own levels at 68 k-points. Near the edges the fit misses a point that is left out of it by about 1 meV, on average.", "The bands have a gap of 3.72 eV, against a gap of 2.89 eV in r²SCAN with spin–orbit coupling.", "Within 0.3 eV of their top, the valence bands have maxima at Γ (one valley), at Γ (one valley, 0.04 eV lower) and at Γ (one valley, 0.09 eV lower).", "The highest power factor is sought among the dopings of 10¹⁷ to 10²¹ per cm³ that give the coefficient the carriers' own sign, and leave the Fermi level within 0.5 eV of the gap. At 600 and 900 K it is still rising at one of those limits. At 300 K its coefficient is under 100 μV/K in size, so the carriers' own conduction of heat would leave a poor thermoelectric.", "The remaining notes are on the crystal's structure and ground state.", "An estimate puts this formula's other structure higher. It rests on a stored DFT result in the DFT code's r²SCAN."], "on_the_method": {"known_error": "In our only tests with gaps over 1 eV in r²SCAN, on three oxides and TiCoSb, whose gaps reach 2.2 eV, it fell short of all 14 measured coefficients, typically by a third."}}, "run_times": {"this_property": ["r²SCAN+SOC single point with band energies, 4 runs (8 atoms, 90 k-points): from 8 s (bands at 20 k-points) to 15 s (bands at 117 k-points) on 16 vCPUs (AMD EPYC), summing to 47 s.", "r²SCAN+SOC single point with band energies (8 atoms, 90 k-points, bands at 4 k-points): 14 s on 4 vCPUs (AMD EPYC).", "Gaussian-process model of a hybrid's correction to the bands, 3 runs: 2 to 3 s each on 4 vCPUs (AMD EPYC), summing to 7 s.", "HSE06+SOC single point with band energies, 2 runs (8 atoms, 54 k-points, light settings): 47 s (bands at 28 k-points) and 64 s (bands at 20 k-points) on 16 vCPUs (AMD EPYC).", "BoltzTraP2, band interpolation and Boltzmann transport (8 atoms, 12 bands, 255 irreducible k-points): 14 s on 4 vCPUs (AMD EPYC).", "BoltzTraP2, band interpolation and search for valleys (8 atoms, 12 bands, 255 irreducible k-points): 8 s on 4 vCPUs (AMD EPYC).", "Together these used 45 vCPU-minutes."]}}